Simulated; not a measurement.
{"material": "amorphous Nb₀.₉Zr₀.₁O₂.₄₅ on 4H-SiC", "family": "amorphous insulators on GaN and silicon carbide", "design": {"channel": "4H-SiC", "host": "Nb", "guest": "Zr", "share": 0.1, "nitrogen": 0}, "what": "one periodic stack of amorphous Nb₀.₉Zr₀.₁O₂.₄₅ and 4H-SiC(0001), with two interfaces", "formula": "Nb24Zr3C120H24O78Si120", "method": "Quenched from the melt with the learned potential PET-MAD, and partly relaxed in r²SCAN with the channel's inner planes held. The barriers use this stack's line-up, HSE06 edges for the channel, and dielectric-dependent PBE0 edges for the vibrating glass. The channel is two mirrored halves, whose backs are capped with hydrogen and face each other across a gap.", "check_against_measurements": {"summary": "Barriers for holes were compared with 18 photoemission values from three groups, mostly of simple oxides on GaN. A change of insulator within one group's values was 0.63 eV off, against 1.03 eV for predicting no change, but among the metal oxides alone it was hardly better than predicting no change. Barriers for electrons failed the same check (1.6 eV off, no better than no change), and oxynitrides, the interface's own dipole and the other properties are unchecked.", "properties": {"barrier for holes": {"bar": "missed, with an error in a change of 0.63 eV, where 0.5 was allowed and predicting no change gives 1.03", "least_change_taken_as_resolved": "0.65 eV"}}, "failed": {"barrier for electrons": "an error in a change of 1.63 eV, against a bar of 0.50 and 1.60 for predicting no change"}}, "known_limit": "Against 12 measured cases on GaN and SiC, ten of this method's conduction edges were within about 0.8 eV, as often high as low. MgO's was about 3 eV too low, and that of an oxide of Al and Ti 1.5 eV too high. So a change in the barrier for electrons between insulators was no better than predicting none.", "caveats": ["By our own rule, a cell is partly crystallised if its cations' strongest Bragg peak is over half a perfect crystal's. Glassy ones have 0.15 to 0.4 of it, and some lie between.", "The hybrid's gaps of these glasses can miss those of real films by about 2 eV either way. Silica's is 9.9 eV against a measured 8.9 (Afanas'ev and Stesmans, 2000), and MgO's barriers on GaN are 2.3 eV for holes and 0.1 for electrons, against a measured 1.2 and 2.8 (Supardan and colleagues, 2019)."], "quench_ps": 13.8, "partly_crystallised": false, "strongest_bragg_peak_of_the_cations": 0.264, "barriers_ev": {"electrons": -0.392, "holes": 2.634}, "r2scan_gap_at_one_k_point_ev": 1.165, "largest_force_left_ev_angstrom": 0.569, "structure_from_learned_potential": {"lattice_angstrom": [[9.228, 5.328, 0.0], [-9.228, 5.328, 0.0], [0.0, 0.0, 50.705]], "sites_fractional": [["Si", 0.9947, 0.5009, 0.5419], ["Si", 0.1695, 0.8342, 0.5407], ["Si", 0.9991, 0.0031, 0.5386], ["Si", 0.1632, 0.3322, 0.5405], ["Si", 0.3345, 0.6668, 0.5408], ["Si", 0.333, 0.1667, 0.5416], ["Si", 0.5013, 0.5044, 0.5408], ["Si", 0.6678, 0.8361, 0.5404], ["Si", 0.5022, 0.0012, 0.539], ["Si", 0.6688, 0.3391, 0.5409], ["Si", 0.8366, 0.6754, 0.5408], ["Si", 0.8328, 0.1681, 0.5399], ["C", 0.1662, 0.6653, 0.5289], ["C", 0.3344, 0.0019, 0.5282], ["C", 0.1684, 0.1689, 0.528], ["C", 0.332, 0.4994, 0.5287], ["C", 0.5, 0.8324, 0.5275], ["C", 0.4993, 0.3352, 0.5293], ["C", 0.6678, 0.6697, 0.5281], ["C", 0.8316, 0.0016, 0.5271], ["C", 0.6678, 0.1711, 0.5278], ["C", 0.8332, 0.5059, 0.5282], ["C", 0.0041, 0.8373, 0.5279], ["C", 0.9988, 0.3358, 0.5283], ["Si", 0.1664, 0.6661, 0.4913], ["Si", 0.3332, 0.0004, 0.491], ["Si", 0.1674, 0.1672, 0.4908], ["Si", 0.3329, 0.4999, 0.4911], ["Si", 0.4999, 0.8328, 0.4907], ["Si", 0.4998, 0.3336, 0.4914], ["Si", 0.6669, 0.6671, 0.491], ["Si", 0.8325, 0.0001, 0.4904], ["Si", 0.6671, 0.1678, 0.4908], ["Si", 0.8334, 0.5012, 0.4911], ["Si", 0.0008, 0.8336, 0.4908], ["Si", 0.9997, 0.334, 0.4911], ["C", 0.1667, 0.5, 0.4785], ["C", 0.3333, 0.8333, 0.4785], ["C", 0.1667, 1.0, 0.4785], ["C", 0.3333, 0.3333, 0.4785], ["C", 0.5, 0.6667, 0.4785], ["C", 0.5, 0.1667, 0.4785], ["C", 0.6667, 0.5, 0.4785], ["C", 0.8333, 0.8333, 0.4785], ["C", 0.6667, 1.0, 0.4785], ["C", 0.8333, 0.3333, 0.4785], ["C", 0.0, 0.6667, 0.4785], ["C", 0.0, 0.1667, 0.4785], ["Si", 0.1667, 0.5, 0.4411], ["Si", 0.3333, 0.8333, 0.4411], ["Si", 0.1667, 1.0, 0.4411], ["Si", 0.3333, 0.3333, 0.4411], ["Si", 0.5, 0.6667, 0.4411], ["Si", 0.5, 0.1667, 0.4411], ["Si", 0.6667, 0.5, 0.4411], ["Si", 0.8333, 0.8333, 0.4411], ["Si", 0.6667, 1.0, 0.4411], ["Si", 0.8333, 0.3333, 0.4411], ["Si", 0.0, 0.6667, 0.4411], ["Si", 0.0, 0.1667, 0.4411], ["C", 0.1667, 0.6667, 0.4287], ["C", 0.3333, 0.0, 0.4287], ["C", 0.1667, 0.1667, 0.4287], ["C", 0.3333, 0.5, 0.4287], ["C", 0.5, 0.8333, 0.4287], ["C", 0.5, 0.3333, 0.4287], ["C", 0.6667, 0.6667, 0.4287], ["C", 0.8333, 0.0, 0.4287], ["C", 0.6667, 0.1667, 0.4287], ["C", 0.8333, 0.5, 0.4287], ["C", 0.0, 0.8333, 0.4287], ["C", 0.0, 0.3333, 0.4287], ["Si", 0.1667, 0.6667, 0.3915], ["Si", 0.3333, 0.0, 0.3915], ["Si", 0.1667, 0.1667, 0.3915], ["Si", 0.3333, 0.5, 0.3915], ["Si", 0.5, 0.8333, 0.3915], ["Si", 0.5, 0.3333, 0.3915], ["Si", 0.6667, 0.6667, 0.3915], ["Si", 0.8333, 0.0, 0.3915], ["Si", 0.6667, 0.1667, 0.3915], ["Si", 0.8333, 0.5, 0.3915], ["Si", 0.0, 0.8333, 0.3915], ["Si", 0.0, 0.3333, 0.3915], ["C", 1.0, 0.5, 0.3792], ["C", 0.1667, 0.8333, 0.3792], ["C", 0.0, 0.0, 0.3792], ["C", 0.1667, 0.3333, 0.3792], ["C", 0.3333, 0.6667, 0.3792], ["C", 0.3333, 0.1667, 0.3792], ["C", 0.5, 0.5, 0.3792], ["C", 0.6667, 0.8333, 0.3792], ["C", 0.5, 1.0, 0.3792], ["C", 0.6667, 0.3333, 0.3792], ["C", 0.8333, 0.6667, 0.3792], ["C", 0.8333, 0.1667, 0.3792], ["Si", 1.0, 0.5, 0.3418], ["Si", 0.1667, 0.8333, 0.3418], ["Si", 0.0, 0.0, 0.3418], ["Si", 0.1667, 0.3333, 0.3418], ["Si", 0.3333, 0.6667, 0.3418], ["Si", 0.3333, 0.1667, 0.3418], ["Si", 0.5, 0.5, 0.3418], ["Si", 0.6667, 0.8333, 0.3418], ["Si", 0.5, 1.0, 0.3418], ["Si", 0.6667, 0.3333, 0.3418], ["Si", 0.8333, 0.6667, 0.3418], ["Si", 0.8333, 0.1667, 0.3418], ["C", 0.1667, 0.6667, 0.3294], ["C", 0.3333, 0.0, 0.3294], ["C", 0.1667, 0.1667, 0.3294], ["C", 0.3333, 0.5, 0.3294], ["C", 0.5, 0.8333, 0.3294], ["C", 0.5, 0.3333, 0.3294], ["C", 0.6667, 0.6667, 0.3294], ["C", 0.8333, 0.0, 0.3294], ["C", 0.6667, 0.1667, 0.3294], ["C", 0.8333, 0.5, 0.3294], ["C", 0.0, 0.8333, 0.3294], ["C", 0.0, 0.3333, 0.3294], ["H", 0.1667, 0.6667, 0.3083], ["H", 0.3333, 0.0, 0.3083], ["H", 0.1667, 0.1667, 0.3083], ["H", 0.3333, 0.5, 0.3083], ["H", 0.5, 0.8333, 0.3083], ["H", 0.5, 0.3333, 0.3083], ["H", 0.6667, 0.6667, 0.3083], ["H", 0.8333, 0.0, 0.3083], ["H", 0.6667, 0.1667, 0.3083], ["H", 0.8333, 0.5, 0.3083], ["H", 0.0, 0.8333, 0.3083], ["H", 0.0, 0.3333, 0.3083], ["Si", 0.0015, 0.5022, 0.0], ["Si", 0.1724, 0.8355, 0.0007], ["Si", 0.0036, 0.006, 0.9991], ["Si", 0.1679, 0.3337, 0.9998], ["Si", 0.3308, 0.6649, 0.9999], ["Si", 0.3332, 0.1636, 0.0003], ["Si", 0.5034, 0.5088, 0.9996], ["Si", 0.6692, 0.8378, 0.0003], ["Si", 0.5027, 0.0037, 0.001], ["Si", 0.6681, 0.3373, 0.9964], ["Si", 0.8324, 0.6713, 0.9994], ["Si", 0.8318, 0.1653, 0.9997], ["C", 0.1666, 0.6668, 0.0131], ["C", 0.3366, 0.0013, 0.0139], ["C", 0.169, 0.169, 0.0125], ["C", 0.3335, 0.5002, 0.0124], ["C", 0.4996, 0.8336, 0.012], ["C", 0.5017, 0.3369, 0.0105], ["C", 0.6688, 0.6715, 0.0131], ["C", 0.8358, 0.0021, 0.0127], ["C", 0.669, 0.1721, 0.0119], ["C", 0.8333, 0.5027, 0.0109], ["C", 0.0026, 0.8369, 0.0111], ["C", 0.9996, 0.3331, 0.0119], ["Si", 0.1666, 0.6666, 0.0498], ["Si", 0.334, 0.0002, 0.0502], ["Si", 0.167, 0.1671, 0.0495], ["Si", 0.3333, 0.4998, 0.0495], ["Si", 0.4997, 0.833, 0.0495], ["Si", 0.5008, 0.3341, 0.0487], ["Si", 0.6671, 0.6676, 0.0498], ["Si", 0.834, 0.0003, 0.0496], ["Si", 0.6673, 0.1685, 0.0492], ["Si", 0.8328, 0.5001, 0.0488], ["Si", 0.0002, 0.834, 0.049], ["Si", 0.9997, 0.3331, 0.0493], ["C", 0.1667, 0.5, 0.062], ["C", 0.3333, 0.8333, 0.062], ["C", 0.1667, 1.0, 0.062], ["C", 0.3333, 0.3333, 0.062], ["C", 0.5, 0.6667, 0.062], ["C", 0.5, 0.1667, 0.062], ["C", 0.6667, 0.5, 0.062], ["C", 0.8333, 0.8333, 0.062], ["C", 0.6667, 1.0, 0.062], ["C", 0.8333, 0.3333, 0.062], ["C", 0.0, 0.6667, 0.062], ["C", 0.0, 0.1667, 0.062], ["Si", 0.1667, 0.5, 0.0993], ["Si", 0.3333, 0.8333, 0.0993], ["Si", 0.1667, 1.0, 0.0993], ["Si", 0.3333, 0.3333, 0.0993], ["Si", 0.5, 0.6667, 0.0993], ["Si", 0.5, 0.1667, 0.0993], ["Si", 0.6667, 0.5, 0.0993], ["Si", 0.8333, 0.8333, 0.0993], ["Si", 0.6667, 1.0, 0.0993], ["Si", 0.8333, 0.3333, 0.0993], ["Si", 0.0, 0.6667, 0.0993], ["Si", 0.0, 0.1667, 0.0993], ["C", 0.1667, 0.6667, 0.1118], ["C", 0.3333, 0.0, 0.1118], ["C", 0.1667, 0.1667, 0.1118], ["C", 0.3333, 0.5, 0.1118], ["C", 0.5, 0.8333, 0.1118], ["C", 0.5, 0.3333, 0.1118], ["C", 0.6667, 0.6667, 0.1118], ["C", 0.8333, 0.0, 0.1118], ["C", 0.6667, 0.1667, 0.1118], ["C", 0.8333, 0.5, 0.1118], ["C", 0.0, 0.8333, 0.1118], ["C", 0.0, 0.3333, 0.1118], ["Si", 0.1667, 0.6667, 0.149], ["Si", 0.3333, 0.0, 0.149], ["Si", 0.1667, 0.1667, 0.149], ["Si", 0.3333, 0.5, 0.149], ["Si", 0.5, 0.8333, 0.149], ["Si", 0.5, 0.3333, 0.149], ["Si", 0.6667, 0.6667, 0.149], ["Si", 0.8333, 0.0, 0.149], ["Si", 0.6667, 0.1667, 0.149], ["Si", 0.8333, 0.5, 0.149], ["Si", 0.0, 0.8333, 0.149], ["Si", 0.0, 0.3333, 0.149], ["C", 1.0, 0.5, 0.1613], ["C", 0.1667, 0.8333, 0.1613], ["C", 0.0, 0.0, 0.1613], ["C", 0.1667, 0.3333, 0.1613], ["C", 0.3333, 0.6667, 0.1613], ["C", 0.3333, 0.1667, 0.1613], ["C", 0.5, 0.5, 0.1613], ["C", 0.6667, 0.8333, 0.1613], ["C", 0.5, 1.0, 0.1613], ["C", 0.6667, 0.3333, 0.1613], ["C", 0.8333, 0.6667, 0.1613], ["C", 0.8333, 0.1667, 0.1613], ["Si", 1.0, 0.5, 0.1986], ["Si", 0.1667, 0.8333, 0.1986], ["Si", 0.0, 0.0, 0.1986], ["Si", 0.1667, 0.3333, 0.1986], ["Si", 0.3333, 0.6667, 0.1986], ["Si", 0.3333, 0.1667, 0.1986], ["Si", 0.5, 0.5, 0.1986], ["Si", 0.6667, 0.8333, 0.1986], ["Si", 0.5, 1.0, 0.1986], ["Si", 0.6667, 0.3333, 0.1986], ["Si", 0.8333, 0.6667, 0.1986], ["Si", 0.8333, 0.1667, 0.1986], ["C", 0.1667, 0.6667, 0.2111], ["C", 0.3333, 0.0, 0.2111], ["C", 0.1667, 0.1667, 0.2111], ["C", 0.3333, 0.5, 0.2111], ["C", 0.5, 0.8333, 0.2111], ["C", 0.5, 0.3333, 0.2111], ["C", 0.6667, 0.6667, 0.2111], ["C", 0.8333, 0.0, 0.2111], ["C", 0.6667, 0.1667, 0.2111], ["C", 0.8333, 0.5, 0.2111], ["C", 0.0, 0.8333, 0.2111], ["C", 0.0, 0.3333, 0.2111], ["H", 0.1667, 0.6667, 0.2322], ["H", 0.3333, 0.0, 0.2322], ["H", 0.1667, 0.1667, 0.2322], ["H", 0.3333, 0.5, 0.2322], ["H", 0.5, 0.8333, 0.2322], ["H", 0.5, 0.3333, 0.2322], ["H", 0.6667, 0.6667, 0.2322], ["H", 0.8333, 0.0, 0.2322], ["H", 0.6667, 0.1667, 0.2322], ["H", 0.8333, 0.5, 0.2322], ["H", 0.0, 0.8333, 0.2322], ["H", 0.0, 0.3333, 0.2322], ["O", 0.5388, 0.2653, 0.7245], ["O", 0.51, 0.0107, 0.9686], ["O", 0.1017, 0.0687, 0.6118], ["Nb", 0.2957, 0.7925, 0.5992], ["O", 0.4789, 0.806, 0.7756], ["O", 0.5048, 0.5256, 0.5729], ["O", 0.309, 0.0718, 0.8695], ["O", 0.1981, 0.8427, 0.9691], ["O", 0.418, 0.5348, 0.626], ["O", 0.3638, 0.8638, 0.8285], ["O", 0.4618, 0.3573, 0.6758], ["Nb", 0.237, 0.8868, 0.8581], ["O", 0.9523, 0.3281, 0.6134], ["O", 0.2451, 0.0138, 0.6507], ["Zr", 0.3822, 0.2425, 0.8939], ["O", 0.3153, 0.0569, 0.7695], ["Nb", 0.6043, 0.4215, 0.7], ["Nb", 0.4434, 0.8137, 0.7375], ["O", 0.3285, 0.1592, 0.574], ["O", 0.4961, 0.821, 0.613], ["O", 0.3385, 0.5298, 0.6752], ["O", 0.8429, 0.0191, 0.6125], ["Nb", 0.146, 0.0156, 0.6783], ["O", 0.1893, 0.1878, 0.9164], ["O", 0.1731, 0.6614, 0.92], ["Nb", 0.0193, 0.209, 0.6015], ["O", 0.1445, 0.3158, 0.5728], ["O", 0.33, 0.8215, 0.8795], ["O", 0.262, 0.0415, 0.7086], ["Nb", 0.1558, 0.89, 0.7882], ["O", 0.0157, 0.5035, 0.9678], ["O", 0.7764, 0.5125, 0.6812], ["Nb", 0.3308, 0.5195, 0.8562], ["O", 0.039, 0.3358, 0.9258], ["O", 0.3218, 0.1312, 0.9689], ["O", 0.2906, 0.8435, 0.7332], ["O", 0.461, 0.9157, 0.9256], ["O", 0.3813, 0.6223, 0.7285], ["Nb", 0.505, 0.6548, 0.6953], ["O", 0.1758, 0.6765, 0.6218], ["Nb", 0.3379, 0.9947, 0.9451], ["O", 0.3931, 0.2825, 0.628], ["O", 0.1798, 0.7168, 0.7869], ["O", 0.6013, 0.7903, 0.9218], ["O", 0.0507, 0.7629, 0.8745], ["O", 0.8502, 0.7104, 0.5727], ["Nb", 0.3994, 0.0705, 0.7362], ["O", 0.1643, 0.1994, 0.6737], ["O", 0.8303, 0.1631, 0.5723], ["O", 0.3456, 0.6696, 0.5736], ["O", 0.8743, 0.511, 0.917], ["O", 0.5509, 0.0346, 0.7395], ["Nb", 0.0446, 0.1679, 0.9387], ["O", 0.5224, 0.5482, 0.9682], ["O", 0.4465, 0.172, 0.9262], ["Nb", 0.1573, 0.513, 0.9432], ["O", 0.1775, 0.9075, 0.9214], ["O", 0.5994, 0.3251, 0.8904], ["O", 0.6091, 0.5015, 0.9242], ["O", 0.1576, 0.3161, 0.6291], ["Nb", 0.3456, 0.7346, 0.8032], ["Nb", 0.8166, 0.3906, 0.6017], ["Nb", 0.3063, 0.3694, 0.6527], ["O", 0.1616, 0.3327, 0.9672], ["O", 0.6795, 0.3534, 0.5729], ["O", 0.3309, 0.5492, 0.9204], ["O", 0.971, 0.495, 0.5736], ["O", 0.3753, 0.9868, 0.6126], ["O", 0.6735, 0.8491, 0.9679], ["Nb", 0.2952, 0.1093, 0.6114], ["O", 0.6465, 0.6821, 0.6699], ["Nb", 0.5197, 0.6576, 0.6004], ["Nb", 0.6855, 0.3483, 0.924], ["O", 0.7039, 0.7194, 0.6174], ["O", 0.8037, 0.5111, 0.6256], ["Nb", 0.6785, 0.0047, 0.9406], ["O", 0.3111, 0.6431, 0.9681], ["O", 0.9678, 0.8, 0.6237], ["O", 0.5524, 0.845, 0.7038], ["O", 0.8205, 0.1447, 0.9676], ["Nb", 0.0095, 0.721, 0.911], ["Nb", 0.4041, 0.7331, 0.9065], ["O", 0.8146, 0.6781, 0.9673], ["O", 0.8658, 0.7589, 0.9189], ["Nb", 0.8892, 0.8604, 0.5988], ["O", 0.8546, 0.0388, 0.9243], ["O", 0.587, 0.5637, 0.7178], ["O", 0.3407, 0.5725, 0.8183], ["O", 0.6733, 0.3448, 0.964], ["O", 0.9867, 0.0074, 0.5703], ["O", 0.1445, 0.9103, 0.8244], ["O", 0.3574, 0.3666, 0.8666], ["O", 0.0156, 0.0315, 0.9671], ["O", 0.5114, 0.9933, 0.5706], ["Zr", 0.6554, 0.0248, 0.5991], ["Zr", 0.8153, 0.6723, 0.6526], ["O", 0.9978, 0.8552, 0.7738], ["O", 0.6781, 0.202, 0.6148], ["O", 0.1641, 0.4894, 0.866], ["O", 0.6715, 0.8391, 0.573], ["O", 0.1808, 0.8274, 0.5728], ["Nb", 0.6697, 0.6672, 0.9424], ["O", 0.9645, 0.845, 0.6754], ["O", 0.7038, 0.1787, 0.9241], ["O", 0.47, 0.6863, 0.8743]]}, "structure_after_r2scan": {"lattice_angstrom": [[9.228, 5.328, 0.0], [-9.228, 5.328, 0.0], [0.0, 0.0, 50.705]], "sites_fractional": [["Si", 0.9943, 0.4977, 0.5417], ["Si", 0.1683, 0.8319, 0.5407], ["Si", 0.9972, 0.0004, 0.5387], ["Si", 0.1624, 0.3293, 0.5404], ["Si", 0.3332, 0.6637, 0.5406], ["Si", 0.3325, 0.1642, 0.5415], ["Si", 0.5001, 0.5011, 0.5404], ["Si", 0.6661, 0.8324, 0.5404], ["Si", 0.5011, 0.9984, 0.539], ["Si", 0.6676, 0.3355, 0.5408], ["Si", 0.835, 0.6716, 0.5404], ["Si", 0.8314, 0.1647, 0.5398], ["C", 0.1652, 0.6633, 0.5291], ["C", 0.3335, 0.9995, 0.5283], ["C", 0.1672, 0.166, 0.5282], ["C", 0.3309, 0.4967, 0.5287], ["C", 0.4989, 0.8298, 0.5277], ["C", 0.4987, 0.3326, 0.5293], ["C", 0.6666, 0.6667, 0.528], ["C", 0.8302, 0.9987, 0.5272], ["C", 0.6667, 0.1682, 0.5279], ["C", 0.8325, 0.5029, 0.5283], ["C", 0.0029, 0.8351, 0.5281], ["C", 0.998, 0.3329, 0.5284], ["Si", 0.1662, 0.6657, 0.4913], ["Si", 0.333, 1.0, 0.4909], ["Si", 0.1672, 0.1666, 0.4908], ["Si", 0.3326, 0.4993, 0.491], ["Si", 0.4999, 0.8323, 0.4907], ["Si", 0.4997, 0.333, 0.4913], ["Si", 0.6667, 0.6667, 0.4908], ["Si", 0.8322, 0.9995, 0.4904], ["Si", 0.667, 0.1672, 0.4908], ["Si", 0.8332, 0.5007, 0.4911], ["Si", 0.0007, 0.8334, 0.4908], ["Si", 0.9996, 0.3334, 0.491], ["C", 0.1667, 0.5, 0.4785], ["C", 0.3333, 0.8333, 0.4785], ["C", 0.1667, 1.0, 0.4785], ["C", 0.3333, 0.3333, 0.4785], ["C", 0.5, 0.6667, 0.4785], ["C", 0.5, 0.1667, 0.4785], ["C", 0.6667, 0.5, 0.4785], ["C", 0.8333, 0.8333, 0.4785], ["C", 0.6667, 1.0, 0.4785], ["C", 0.8333, 0.3333, 0.4785], ["C", 0.0, 0.6667, 0.4785], ["C", 0.0, 0.1667, 0.4785], ["Si", 0.1667, 0.5, 0.4411], ["Si", 0.3333, 0.8333, 0.4411], ["Si", 0.1667, 1.0, 0.4411], ["Si", 0.3333, 0.3333, 0.4411], ["Si", 0.5, 0.6667, 0.4411], ["Si", 0.5, 0.1667, 0.4411], ["Si", 0.6667, 0.5, 0.4411], ["Si", 0.8333, 0.8333, 0.4411], ["Si", 0.6667, 1.0, 0.4411], ["Si", 0.8333, 0.3333, 0.4411], ["Si", 0.0, 0.6667, 0.4411], ["Si", 0.0, 0.1667, 0.4411], ["C", 0.1667, 0.6667, 0.4287], ["C", 0.3333, 0.0, 0.4287], ["C", 0.1667, 0.1667, 0.4287], ["C", 0.3333, 0.5, 0.4287], ["C", 0.5, 0.8333, 0.4287], ["C", 0.5, 0.3333, 0.4287], ["C", 0.6667, 0.6667, 0.4287], ["C", 0.8333, 0.0, 0.4287], ["C", 0.6667, 0.1667, 0.4287], ["C", 0.8333, 0.5, 0.4287], ["C", 0.0, 0.8333, 0.4287], ["C", 0.0, 0.3333, 0.4287], ["Si", 0.1667, 0.6667, 0.3915], ["Si", 0.3333, 0.0, 0.3915], ["Si", 0.1667, 0.1667, 0.3915], ["Si", 0.3333, 0.5, 0.3915], ["Si", 0.5, 0.8333, 0.3915], ["Si", 0.5, 0.3333, 0.3915], ["Si", 0.6667, 0.6667, 0.3915], ["Si", 0.8333, 0.0, 0.3915], ["Si", 0.6667, 0.1667, 0.3915], ["Si", 0.8333, 0.5, 0.3915], ["Si", 0.0, 0.8333, 0.3915], ["Si", 0.0, 0.3333, 0.3915], ["C", 1.0, 0.5, 0.3792], ["C", 0.1667, 0.8333, 0.3792], ["C", 0.0, 0.0, 0.3792], ["C", 0.1667, 0.3333, 0.3792], ["C", 0.3333, 0.6667, 0.3792], ["C", 0.3333, 0.1667, 0.3792], ["C", 0.5, 0.5, 0.3792], ["C", 0.6667, 0.8333, 0.3792], ["C", 0.5, 1.0, 0.3792], ["C", 0.6667, 0.3333, 0.3792], ["C", 0.8333, 0.6667, 0.3792], ["C", 0.8333, 0.1667, 0.3792], ["Si", 1.0, 0.5, 0.3418], ["Si", 0.1667, 0.8333, 0.3418], ["Si", 0.0, 0.0, 0.3418], ["Si", 0.1667, 0.3333, 0.3418], ["Si", 0.3333, 0.6667, 0.3418], ["Si", 0.3333, 0.1667, 0.3418], ["Si", 0.5, 0.5, 0.3418], ["Si", 0.6667, 0.8333, 0.3418], ["Si", 0.5, 1.0, 0.3418], ["Si", 0.6667, 0.3333, 0.3418], ["Si", 0.8333, 0.6667, 0.3418], ["Si", 0.8333, 0.1667, 0.3418], ["C", 0.1667, 0.6667, 0.3294], ["C", 0.3333, 0.0, 0.3294], ["C", 0.1667, 0.1667, 0.3294], ["C", 0.3333, 0.5, 0.3294], ["C", 0.5, 0.8333, 0.3294], ["C", 0.5, 0.3333, 0.3294], ["C", 0.6667, 0.6667, 0.3294], ["C", 0.8333, 0.0, 0.3294], ["C", 0.6667, 0.1667, 0.3294], ["C", 0.8333, 0.5, 0.3294], ["C", 0.0, 0.8333, 0.3294], ["C", 0.0, 0.3333, 0.3294], ["H", 0.1667, 0.6667, 0.3083], ["H", 0.3333, 0.0, 0.3083], ["H", 0.1667, 0.1667, 0.3083], ["H", 0.3333, 0.5, 0.3083], ["H", 0.5, 0.8333, 0.3083], ["H", 0.5, 0.3333, 0.3083], ["H", 0.6667, 0.6667, 0.3083], ["H", 0.8333, 0.0, 0.3083], ["H", 0.6667, 0.1667, 0.3083], ["H", 0.8333, 0.5, 0.3083], ["H", 0.0, 0.8333, 0.3083], ["H", 0.0, 0.3333, 0.3083], ["Si", 0.9991, 0.4995, 0.0012], ["Si", 0.1707, 0.834, 0.0007], ["Si", 0.0023, 0.0048, 0.9997], ["Si", 0.1673, 0.3327, 0.0003], ["Si", 0.3299, 0.663, 0.0003], ["Si", 0.3312, 0.1601, 0.9999], ["Si", 0.5035, 0.507, 0.9995], ["Si", 0.6685, 0.8357, 0.0005], ["Si", 0.5023, 0.0013, 0.0009], ["Si", 0.6669, 0.3357, 0.9961], ["Si", 0.8334, 0.6699, 0.0006], ["Si", 0.8309, 0.1641, 0.0002], ["C", 0.1657, 0.666, 0.0131], ["C", 0.336, 0.999, 0.0136], ["C", 0.1687, 0.1678, 0.0124], ["C", 0.3338, 0.4991, 0.0123], ["C", 0.4991, 0.8319, 0.012], ["C", 0.5, 0.3343, 0.0099], ["C", 0.6685, 0.6699, 0.0133], ["C", 0.8345, 0.0006, 0.0128], ["C", 0.6677, 0.1706, 0.0117], ["C", 0.8317, 0.5004, 0.0113], ["C", 0.0028, 0.8365, 0.0114], ["C", 0.999, 0.3314, 0.0123], ["Si", 0.1666, 0.6666, 0.0499], ["Si", 0.334, 0.9998, 0.0501], ["Si", 0.1672, 0.167, 0.0496], ["Si", 0.3335, 0.4995, 0.0495], ["Si", 0.4996, 0.8327, 0.0495], ["Si", 0.5003, 0.3335, 0.0485], ["Si", 0.6669, 0.6673, 0.0499], ["Si", 0.8336, 0.9999, 0.0497], ["Si", 0.6668, 0.1682, 0.0492], ["Si", 0.8322, 0.4994, 0.0491], ["Si", 0.0005, 0.8341, 0.0493], ["Si", 0.9996, 0.3324, 0.0496], ["C", 0.1667, 0.5, 0.062], ["C", 0.3333, 0.8333, 0.062], ["C", 0.1667, 1.0, 0.062], ["C", 0.3333, 0.3333, 0.062], ["C", 0.5, 0.6667, 0.062], ["C", 0.5, 0.1667, 0.062], ["C", 0.6667, 0.5, 0.062], ["C", 0.8333, 0.8333, 0.062], ["C", 0.6667, 1.0, 0.062], ["C", 0.8333, 0.3333, 0.062], ["C", 0.0, 0.6667, 0.062], ["C", 0.0, 0.1667, 0.062], ["Si", 0.1667, 0.5, 0.0993], ["Si", 0.3333, 0.8333, 0.0993], ["Si", 0.1667, 1.0, 0.0993], ["Si", 0.3333, 0.3333, 0.0993], ["Si", 0.5, 0.6667, 0.0993], ["Si", 0.5, 0.1667, 0.0993], ["Si", 0.6667, 0.5, 0.0993], ["Si", 0.8333, 0.8333, 0.0993], ["Si", 0.6667, 1.0, 0.0993], ["Si", 0.8333, 0.3333, 0.0993], ["Si", 0.0, 0.6667, 0.0993], ["Si", 0.0, 0.1667, 0.0993], ["C", 0.1667, 0.6667, 0.1118], ["C", 0.3333, 0.0, 0.1118], ["C", 0.1667, 0.1667, 0.1118], ["C", 0.3333, 0.5, 0.1118], ["C", 0.5, 0.8333, 0.1118], ["C", 0.5, 0.3333, 0.1118], ["C", 0.6667, 0.6667, 0.1118], ["C", 0.8333, 0.0, 0.1118], ["C", 0.6667, 0.1667, 0.1118], ["C", 0.8333, 0.5, 0.1118], ["C", 0.0, 0.8333, 0.1118], ["C", 0.0, 0.3333, 0.1118], ["Si", 0.1667, 0.6667, 0.149], ["Si", 0.3333, 0.0, 0.149], ["Si", 0.1667, 0.1667, 0.149], ["Si", 0.3333, 0.5, 0.149], ["Si", 0.5, 0.8333, 0.149], ["Si", 0.5, 0.3333, 0.149], ["Si", 0.6667, 0.6667, 0.149], ["Si", 0.8333, 0.0, 0.149], ["Si", 0.6667, 0.1667, 0.149], ["Si", 0.8333, 0.5, 0.149], ["Si", 0.0, 0.8333, 0.149], ["Si", 0.0, 0.3333, 0.149], ["C", 1.0, 0.5, 0.1613], ["C", 0.1667, 0.8333, 0.1613], ["C", 0.0, 0.0, 0.1613], ["C", 0.1667, 0.3333, 0.1613], ["C", 0.3333, 0.6667, 0.1613], ["C", 0.3333, 0.1667, 0.1613], ["C", 0.5, 0.5, 0.1613], ["C", 0.6667, 0.8333, 0.1613], ["C", 0.5, 1.0, 0.1613], ["C", 0.6667, 0.3333, 0.1613], ["C", 0.8333, 0.6667, 0.1613], ["C", 0.8333, 0.1667, 0.1613], ["Si", 1.0, 0.5, 0.1986], ["Si", 0.1667, 0.8333, 0.1986], ["Si", 0.0, 0.0, 0.1986], ["Si", 0.1667, 0.3333, 0.1986], ["Si", 0.3333, 0.6667, 0.1986], ["Si", 0.3333, 0.1667, 0.1986], ["Si", 0.5, 0.5, 0.1986], ["Si", 0.6667, 0.8333, 0.1986], ["Si", 0.5, 1.0, 0.1986], ["Si", 0.6667, 0.3333, 0.1986], ["Si", 0.8333, 0.6667, 0.1986], ["Si", 0.8333, 0.1667, 0.1986], ["C", 0.1667, 0.6667, 0.2111], ["C", 0.3333, 0.0, 0.2111], ["C", 0.1667, 0.1667, 0.2111], ["C", 0.3333, 0.5, 0.2111], ["C", 0.5, 0.8333, 0.2111], ["C", 0.5, 0.3333, 0.2111], ["C", 0.6667, 0.6667, 0.2111], ["C", 0.8333, 0.0, 0.2111], ["C", 0.6667, 0.1667, 0.2111], ["C", 0.8333, 0.5, 0.2111], ["C", 0.0, 0.8333, 0.2111], ["C", 0.0, 0.3333, 0.2111], ["H", 0.1667, 0.6667, 0.2322], ["H", 0.3333, 0.0, 0.2322], ["H", 0.1667, 0.1667, 0.2322], ["H", 0.3333, 0.5, 0.2322], ["H", 0.5, 0.8333, 0.2322], ["H", 0.5, 0.3333, 0.2322], ["H", 0.6667, 0.6667, 0.2322], ["H", 0.8333, 0.0, 0.2322], ["H", 0.6667, 0.1667, 0.2322], ["H", 0.8333, 0.5, 0.2322], ["H", 0.0, 0.8333, 0.2322], ["H", 0.0, 0.3333, 0.2322], ["O", 0.53, 0.2424, 0.7257], ["O", 0.509, 0.0045, 0.9683], ["O", 0.0995, 0.0556, 0.6111], ["Nb", 0.2908, 0.7836, 0.5988], ["O", 0.5147, 0.7778, 0.773], ["O", 0.5027, 0.5181, 0.5727], ["O", 0.3057, 0.0246, 0.8626], ["O", 0.1926, 0.8384, 0.9686], ["O", 0.4057, 0.5149, 0.6251], ["O", 0.4004, 0.8104, 0.8273], ["O", 0.4565, 0.3543, 0.6787], ["Nb", 0.2419, 0.8389, 0.8535], ["O", 0.9532, 0.3172, 0.6128], ["O", 0.2285, 0.9847, 0.649], ["Zr", 0.3399, 0.1625, 0.8945], ["O", 0.3095, 0.0216, 0.7681], ["Nb", 0.603, 0.4029, 0.7015], ["Nb", 0.4397, 0.7761, 0.7387], ["O", 0.3299, 0.1567, 0.5741], ["O", 0.4903, 0.8098, 0.6131], ["O", 0.3213, 0.5065, 0.6745], ["O", 0.8373, 0.0081, 0.6126], ["Nb", 0.1401, 0.9859, 0.6779], ["O", 0.1779, 0.1711, 0.9174], ["O", 0.1312, 0.6566, 0.9259], ["Nb", 0.0139, 0.194, 0.6001], ["O", 0.1433, 0.3099, 0.5729], ["O", 0.344, 0.7922, 0.8777], ["O", 0.2611, 0.9937, 0.707], ["Nb", 0.1807, 0.8142, 0.78], ["O", 0.0068, 0.4945, 0.9689], ["O", 0.7689, 0.4923, 0.6813], ["Nb", 0.3513, 0.4811, 0.8561], ["O", 0.0416, 0.3376, 0.9259], ["O", 0.3126, 0.1186, 0.9688], ["O", 0.2789, 0.8032, 0.7424], ["O", 0.4696, 0.9028, 0.9248], ["O", 0.366, 0.5876, 0.7281], ["Nb", 0.4946, 0.6194, 0.6947], ["O", 0.1716, 0.6696, 0.6217], ["Nb", 0.3331, 0.9812, 0.9451], ["O", 0.3893, 0.2639, 0.6301], ["O", 0.2179, 0.6444, 0.7871], ["O", 0.628, 0.7918, 0.9201], ["O", 0.06, 0.7388, 0.8709], ["O", 0.8479, 0.7036, 0.5726], ["Nb", 0.396, 0.0443, 0.7351], ["O", 0.1653, 0.1738, 0.6748], ["O", 0.8278, 0.1574, 0.5725], ["O", 0.3416, 0.6619, 0.5736], ["O", 0.855, 0.499, 0.9101], ["O", 0.5386, 0.9962, 0.7342], ["Nb", 0.041, 0.1657, 0.9395], ["O", 0.5267, 0.5483, 0.9679], ["O", 0.4475, 0.1699, 0.9289], ["Nb", 0.1498, 0.5117, 0.945], ["O", 0.2113, 0.932, 0.915], ["O", 0.5644, 0.2953, 0.8904], ["O", 0.6225, 0.5067, 0.9246], ["O", 0.1441, 0.2909, 0.6303], ["Nb", 0.3891, 0.6849, 0.8029], ["Nb", 0.8171, 0.3794, 0.6008], ["Nb", 0.2938, 0.3465, 0.653], ["O", 0.1593, 0.3331, 0.9675], ["O", 0.6785, 0.3453, 0.573], ["O", 0.322, 0.5683, 0.9188], ["O", 0.9715, 0.4886, 0.5736], ["O", 0.377, 0.9797, 0.6126], ["O", 0.6737, 0.8452, 0.9677], ["Nb", 0.2934, 0.0983, 0.6105], ["O", 0.6351, 0.6551, 0.6691], ["Nb", 0.5102, 0.6436, 0.6003], ["Nb", 0.6649, 0.3393, 0.9228], ["O", 0.6944, 0.7057, 0.6171], ["O", 0.8041, 0.4986, 0.6254], ["Nb", 0.6812, 0.0093, 0.9409], ["O", 0.3071, 0.6399, 0.9684], ["O", 0.9573, 0.7893, 0.6238], ["O", 0.5447, 0.8065, 0.7043], ["O", 0.8187, 0.1435, 0.9679], ["Nb", 0.0009, 0.6974, 0.9077], ["Nb", 0.4451, 0.7348, 0.9031], ["O", 0.8216, 0.6776, 0.9684], ["O", 0.8813, 0.7585, 0.9199], ["Nb", 0.88, 0.8486, 0.5984], ["O", 0.8558, 0.0406, 0.9242], ["O", 0.591, 0.5489, 0.7191], ["O", 0.3978, 0.5289, 0.8182], ["O", 0.6737, 0.3439, 0.9635], ["O", 0.9817, 0.0036, 0.5707], ["O", 0.1735, 0.834, 0.8172], ["O", 0.3243, 0.3077, 0.8702], ["O", 0.0109, 0.0291, 0.9675], ["O", 0.51, 0.9891, 0.5707], ["Zr", 0.649, 0.0135, 0.5991], ["Zr", 0.8082, 0.6515, 0.6518], ["O", 0.0091, 0.754, 0.7693], ["O", 0.6787, 0.1932, 0.615], ["O", 0.1945, 0.4897, 0.8584], ["O", 0.6687, 0.8318, 0.5733], ["O", 0.1773, 0.8239, 0.5731], ["Nb", 0.6827, 0.6702, 0.9439], ["O", 0.9569, 0.8195, 0.6758], ["O", 0.7002, 0.1755, 0.9241], ["O", 0.4943, 0.6483, 0.8735]]}, "definitions": "The barrier for holes is the channel's valence edge less the insulator's, and that for electrons is the insulator's conduction edge less the channel's. By our own rule, the glass's valence edge passes over one filled level for every 20 anions, which in oxides usually puts it 0.2 to 0.7 eV under the highest, and with nitrogen can put it further. Its conduction edge passes over up to as many empty levels that are spread over fewer than ten atoms.", "run_times": ["r²SCAN and HSE06 on the channel's crystal (8 atoms): 8 s on 16 vCPUs (Intel Xeon).", "melt, quench and vibrations of the glass with PET-MAD, 6 runs (100 atoms): 1,898 to 2,114 s each on 4 vCPUs (AMD EPYC).", "r²SCAN relaxation of the glass in the DFT code, 6 runs (100 atoms): 199 to 458 s each on 16 vCPUs (AMD EPYC).", "levels of the glass in the DFT code, once with HSE06 and twice with dielectric-dependent PBE0, 6 runs (100 atoms): 321 to 491 s each on 16 vCPUs (AMD EPYC, Intel Xeon).", "melt and quench of the insulator on the channel with PET-MAD, 10 runs (273 atoms): 690 to 1,683 s each on 16 vCPUs (AMD EPYC, Intel Xeon).", "r²SCAN relaxation of the stack in the DFT code, 10 runs (369 atoms): 214 to 602 s each on 16 vCPUs (AMD EPYC, Intel Xeon)."]}